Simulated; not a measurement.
{"material": "amorphous SiO₂/largely crystalline HfO₂ with an oxide layer of Ac, at 10.9×10¹⁴ cations/cm²", "family": "thinner and thicker dipole layers between amorphous silica and largely crystalline hafnia", "design": {"dopant": "Ac", "codopant": null, "share": 50, "cations": 12}, "added_cations_1e14_per_cm2": {"Ac": 10.88}, "method": "Learned potentials made this structure. NEP89 quenched the two films, and PET-MAD relaxed them, and then, with every mass set to 25 u, melted the middle of the stack at 5000 K, held it at 3200 K for 4.5 ps, cooled it to 1400 K in 9 ps and then to 100 K, and relaxed it. r²SCAN at 500 eV (PAW, Γ point, dipole correction) then relaxed it for up to 12 steps, towards 0.12 eV/Å. Atoms tagged 0 stayed where the potentials put them, and those tagged 2 moved as one body. The undoped stacks' and crystalline oxides' values were calculated beforehand in the DFT code, with the same PAW files. A threshold shift is the vacuum step of a blank, which is the same stack with a layer of HfO₂, less this stack's. The blank's layer has as many cations as this one. What HSE06 adds to the blank is taken from a blank with eight. No cell was tested for whether bonds still join the silica to the hafnia.", "check_against_measurements": "At this dose the method failed its check. With La, Al and Y, mean shifts from the blank were 0.37 V off, where predicting no shift gives 0.29, though the three came out in the measured order. From the stack with no layer, which wasn't the check's zero, they were 0.20 V off. The measured values were interpolated or scaled from other doses, and the other elements and quantities are unchecked at this one. No measured shift was compared for Ac.", "limits": "There is no silicon channel, gate metal or fixed charge, and the layer was put at the interface by hand. The potentials have no explicit long-range electrostatics. PET-MAD's energies favour large dipoles more than r²SCAN's do, so it probably exaggerates differences between layers. The slab's free faces can set its gap. The melt's height is fixed by an assumed volume for each oxide, which the added thickness mostly repeats.", "note": "This is one small glass. Its step scatters from glass to glass by 0.6 to 1.2 V, depending on the layer, so only the mean of many is a prediction. A state's shares are as the DFT code divides it among the atoms, and another division would give other shares.", "zero_of_the_shifts": "The blank only adds HfO₂ to HfO₂, which should shift nothing, yet its vacuum step lies 0.41 ± 0.05 V from that of the stack with no layer, for an unknown cause. So the zero of these shifts is unsure by about that much, and those from the blank were mostly more negative than the measured ones.", "threshold_shift_of_all_cells_V": {"mean": -0.761, "standard_error": 0.081, "cells": 127, "mean_from_the_stack_with_no_layer": -0.349}, "r2SCAN": {"vacuum_step_hafnia_less_silica_eV": -1.814, "slab_gap_eV": 2.966, "highest_filled_state_shares": {"Si": 0.0, "O": 0.89, "Hf": 0.01, "Ac": 0.1}, "lowest_empty_state_shares": {"Si": 0.0, "O": 0.43, "Hf": 0.57, "Ac": 0.0}, "threshold_shift_V": 0.5, "largest_force_left_eV_per_angstrom": 0.082, "dopants": {"Ac": {"effective_coordination_number": 5.41, "oxygen_bond_angstrom": 2.526, "share_of_its_oxygens_on_Si": 0.38, "share_of_its_oxygens_on_Hf": 0.52}}, "Si_O_Si_bridges": 40, "oxygens_on_one_Si": 16, "O_O_bonds": 0}, "structure_from_the_learned_potentials": {"cell_angstrom": [10.5, 10.5, 31.0], "elements": "Si Si Si Si O Si O O O O O O O O Si O Si O O O O Si Si O Si O Si Si O Si O Si O O Si O O Si Si O Si O O O Si O Si O O O O O O O O Si O O O Si O O O O O O Si O O O Si O O O O Hf Hf Hf O O Hf O Hf O Hf O O Hf O O Hf Hf O O Hf Hf O O Hf Hf O O O O Hf O O Hf O Hf O O Hf O O O O O O O Hf O O O O Hf Hf O O O O O Hf Hf O O O O O O O O Hf Hf O Ac O O O O Ac O O O O O Ac Ac O Ac O Ac Ac Ac Ac O O O O Ac Ac O O Ac", "tags": "101101010100101010011001100100000010100100011100110111110010110101011110122222222111122111122121111111221112212121212212111211212211122212122222111111111111111111111111111111", "positions_angstrom": [[7.345, 8.696, 16.156], [0.029, 0.477, 6.059], [5.15, 1.047, 11.001], [1.358, 1.123, 9.727], [0.359, 4.674, 5.42], [9.5, 2.781, 10.84], [9.82, 3.483, 7.442], [9.104, 1.391, 11.618], [0.684, 6.24, 7.63], [8.228, 9.592, 12.388], [0.181, 1.954, 5.408], [3.672, 9.9, 7.712], [0.192, 7.479, 9.889], [10.15, 7.222, 5.431], [4.424, 3.817, 9.338], [7.643, 7.976, 5.509], [10.376, 6.113, 9.018], [6.54, 6.491, 7.307], [8.519, 3.264, 5.139], [4.71, 10.346, 10.012], [1.277, 8.728, 12.079], [5.299, 6.483, 8.319], [2.772, 0.63, 7.11], [0.01, 6.026, 13.481], [8.162, 0.1, 11.152], [7.267, 3.893, 7.362], [9.726, 9.904, 8.58], [9.365, 4.898, 13.328], [4.418, 3.445, 7.811], [9.18, 8.419, 5.936], [9.658, 9.838, 5.26], [4.358, 3.107, 6.24], [4.987, 6.878, 5.228], [2.139, 1.494, 8.338], [1.902, 4.886, 10.859], [1.559, 10.446, 6.268], [8.882, 8.214, 15.979], [0.732, 6.16, 6.0], [6.57, 6.749, 5.719], [5.123, 7.934, 9.035], [3.713, 6.039, 5.891], [9.44, 8.628, 7.555], [3.912, 6.239, 7.495], [9.361, 3.885, 14.612], [4.035, 9.176, 9.127], [2.498, 2.649, 18.469], [8.556, 4.02, 8.316], [9.779, 0.637, 7.504], [6.759, 0.907, 11.078], [2.256, 6.45, 11.231], [2.232, 6.563, 5.498], [0.326, 2.353, 10.042], [7.897, 5.637, 13.257], [2.308, 1.007, 10.979], [8.375, 3.23, 9.727], [3.15, 1.198, 18.11], [7.074, 5.351, 5.068], [8.817, 5.601, 8.639], [9.471, 3.907, 11.999], [9.993, 3.36, 5.831], [0.511, 4.962, 9.991], [4.966, 2.65, 10.383], [3.708, 4.437, 5.543], [0.571, 10.187, 9.452], [3.584, 1.677, 6.151], [2.992, 4.302, 9.81], [7.146, 3.866, 5.737], [5.401, 5.213, 9.439], [2.708, 8.557, 9.791], [8.52, 10.026, 9.67], [1.576, 7.891, 10.752], [5.812, 2.971, 5.507], [0.693, 3.293, 22.391], [0.739, 6.722, 25.879], [7.743, 6.722, 25.872], [4.242, 0.103, 24.401], [5.992, 2.768, 25.502], [7.742, 0.105, 24.403], [5.992, 4.238, 24.109], [9.494, 6.766, 23.916], [9.491, 2.767, 25.508], [7.809, 5.447, 17.704], [2.464, 9.044, 16.653], [5.884, 4.393, 19.661], [2.653, 6.334, 21.315], [5.993, 6.766, 23.916], [9.493, 4.238, 24.118], [3.057, 4.662, 18.238], [10.184, 2.771, 18.353], [2.989, 8.24, 21.3], [0.683, 2.918, 20.029], [7.742, 5.353, 24.398], [7.738, 3.915, 25.929], [8.115, 7.902, 21.919], [0.742, 5.355, 24.404], [5.917, 4.492, 21.576], [2.079, 1.673, 20.958], [4.374, 0.035, 22.278], [5.448, 10.112, 18.543], [2.715, 3.143, 22.182], [2.202, 4.299, 20.466], [2.241, 3.147, 14.811], [2.489, 1.518, 23.919], [2.491, 9.491, 24.118], [9.196, 3.102, 22.222], [0.817, 6.069, 22.146], [7.062, 9.16, 17.709], [0.74, 0.105, 24.404], [5.994, 1.515, 23.918], [6.227, 8.254, 22.045], [2.488, 6.769, 23.92], [7.242, 2.796, 21.65], [4.242, 5.354, 24.4], [6.315, 3.3, 13.762], [4.244, 6.72, 25.874], [4.668, 2.747, 21.746], [9.491, 9.49, 24.112], [4.243, 3.913, 25.927], [6.32, 7.482, 15.76], [5.993, 9.487, 24.112], [6.01, 1.19, 21.587], [3.961, 5.093, 22.299], [1.454, 7.671, 15.517], [0.741, 1.472, 25.879], [7.877, 5.09, 22.324], [9.442, 6.291, 21.551], [2.492, 2.767, 25.504], [9.636, 4.375, 20.59], [7.74, 9.164, 25.929], [0.739, 9.165, 25.93], [4.614, 5.05, 17.107], [1.517, 5.06, 17.132], [2.646, 10.169, 21.304], [2.491, 8.017, 25.506], [4.242, 9.162, 25.928], [0.742, 3.915, 25.932], [3.326, 6.28, 19.377], [7.742, 1.472, 25.878], [5.79, 6.548, 21.189], [4.241, 1.471, 25.873], [2.492, 4.24, 24.115], [9.491, 1.518, 23.922], [5.992, 8.016, 25.502], [9.491, 8.016, 25.502], [2.116, 0.578, 17.011], [5.097, 8.731, 13.859], [10.434, 0.669, 14.495], [4.264, 8.727, 17.517], [9.659, 1.727, 20.812], [4.638, 0.794, 12.505], [0.443, 2.491, 16.129], [6.928, 9.893, 15.112], [3.246, 9.684, 14.715], [7.474, 10.444, 22.266], [4.669, 1.231, 17.561], [9.762, 7.376, 19.962], [10.291, 6.874, 17.581], [9.395, 9.758, 20.839], [3.389, 0.127, 19.381], [2.325, 5.467, 14.273], [6.485, 1.037, 19.661], [7.768, 3.069, 18.687], [6.806, 4.93, 15.617], [2.343, 1.247, 13.284], [7.871, 1.555, 14.264], [4.672, 6.222, 13.505], [0.811, 10.102, 22.146], [7.711, 2.591, 16.381], [1.14, 8.646, 18.054], [5.935, 4.821, 12.148], [10.175, 8.667, 13.822], [2.04, 4.068, 12.222], [5.792, 9.031, 20.265], [5.766, 6.72, 18.658]]}, "structure_after_r2SCAN": {"cell_angstrom": [10.5, 10.5, 31.0], "elements": "Si Si Si Si O Si O O O O O O O O Si O Si O O O O Si Si O Si O Si Si O Si O Si O O Si O O Si Si O Si O O O Si O Si O O O O O O O O Si O O O Si O O O O O O Si O O O Si O O O O Hf Hf Hf O O Hf O Hf O Hf O O Hf O O Hf Hf O O Hf Hf O O Hf Hf O O O O Hf O O Hf O Hf O O Hf O O O O O O O Hf O O O O Hf Hf O O O O O Hf Hf O O O O O O O O Hf Hf O Ac O O O O Ac O O O O O Ac Ac O Ac O Ac Ac Ac Ac O O O O Ac Ac O O Ac", "tags": "101101010100101010011001100100000010100100011100110111110010110101011110122222222111122111122121111111221112212121212212111211212211122212122222111111111111111111111111111111", "positions_angstrom": [[7.21, 8.661, 16.065], [0.029, 0.477, 6.059], [5.096, 1.066, 10.978], [1.375, 1.126, 9.741], [0.359, 4.674, 5.42], [9.486, 2.75, 10.832], [9.82, 3.483, 7.442], [9.053, 1.338, 11.533], [0.684, 6.24, 7.63], [7.969, 9.595, 12.277], [0.181, 1.954, 5.408], [3.672, 9.9, 7.712], [0.153, 7.503, 9.851], [10.15, 7.222, 5.431], [4.355, 3.819, 9.334], [7.643, 7.976, 5.509], [10.368, 6.118, 9.019], [6.54, 6.491, 7.307], [8.519, 3.264, 5.139], [4.697, 10.321, 10.014], [1.211, 8.796, 11.997], [5.299, 6.483, 8.319], [2.772, 0.63, 7.11], [0.114, 6.02, 13.275], [8.047, 0.111, 11.048], [7.267, 3.893, 7.362], [9.726, 9.904, 8.58], [9.384, 4.991, 13.245], [4.418, 3.445, 7.811], [9.18, 8.419, 5.936], [9.658, 9.838, 5.26], [4.358, 3.107, 6.24], [4.987, 6.878, 5.228], [2.139, 1.494, 8.338], [1.876, 4.909, 10.848], [1.559, 10.446, 6.268], [8.738, 8.175, 15.871], [0.732, 6.16, 6.0], [6.57, 6.749, 5.719], [5.125, 7.933, 9.038], [3.713, 6.039, 5.891], [9.44, 8.628, 7.555], [3.912, 6.239, 7.495], [9.262, 4.11, 14.602], [4.019, 9.172, 9.126], [2.223, 2.567, 18.233], [8.556, 4.02, 8.316], [9.779, 0.637, 7.504], [6.717, 1.016, 10.882], [2.231, 6.481, 11.168], [2.232, 6.563, 5.498], [0.331, 2.346, 10.054], [7.997, 5.868, 13.11], [2.386, 0.998, 10.936], [8.374, 3.223, 9.709], [2.902, 1.154, 17.816], [7.074, 5.351, 5.068], [8.817, 5.601, 8.639], [9.401, 3.859, 12.004], [9.993, 3.36, 5.831], [0.465, 4.968, 9.997], [4.866, 2.664, 10.378], [3.708, 4.437, 5.543], [0.559, 10.204, 9.451], [3.584, 1.677, 6.151], [2.936, 4.373, 9.731], [7.146, 3.866, 5.737], [5.381, 5.2, 9.388], [2.686, 8.547, 9.749], [8.477, 9.991, 9.607], [1.538, 7.911, 10.72], [5.812, 2.971, 5.507], [0.332, 3.177, 22.164], [0.377, 6.655, 25.59], [7.38, 6.655, 25.583], [3.88, 0.036, 24.112], [5.629, 2.7, 25.213], [7.38, 0.038, 24.114], [5.629, 4.171, 23.82], [9.132, 6.7, 23.627], [9.129, 2.7, 25.219], [7.523, 5.422, 17.615], [2.232, 8.979, 16.519], [5.303, 4.256, 19.366], [2.289, 6.271, 21.015], [5.631, 6.699, 23.627], [9.13, 4.171, 23.829], [2.856, 4.552, 18.007], [9.849, 2.565, 18.137], [2.752, 8.146, 21.096], [0.355, 2.825, 19.751], [7.38, 5.286, 24.11], [7.376, 3.848, 25.64], [7.763, 7.847, 21.616], [0.38, 5.288, 24.115], [5.524, 4.422, 21.256], [1.729, 1.585, 20.692], [3.982, -0.015, 22.003], [5.212, 10.096, 18.268], [2.344, 3.071, 21.885], [1.848, 4.222, 20.216], [2.145, 3.04, 14.753], [2.126, 1.451, 23.63], [2.128, 9.424, 23.829], [8.838, 3.031, 21.91], [0.469, 5.935, 21.933], [6.918, 9.132, 17.624], [0.378, 0.038, 24.116], [5.631, 1.448, 23.63], [5.866, 8.168, 21.736], [2.126, 6.702, 23.632], [6.864, 2.749, 21.358], [3.88, 5.287, 24.111], [6.351, 3.368, 13.433], [3.881, 6.653, 25.585], [4.3, 2.67, 21.547], [9.128, 9.422, 23.824], [3.88, 3.846, 25.638], [6.176, 7.45, 15.708], [5.63, 9.42, 23.823], [5.654, 1.12, 21.298], [3.605, 5.068, 22.017], [1.23, 7.57, 15.498], [0.379, 1.406, 25.59], [7.505, 5.035, 22.043], [9.105, 6.227, 21.288], [2.129, 2.7, 25.216], [9.314, 4.308, 20.34], [7.378, 9.097, 25.64], [0.376, 9.098, 25.641], [4.25, 5.082, 16.738], [1.267, 4.908, 16.975], [2.306, 10.062, 20.956], [2.128, 7.95, 25.217], [3.88, 9.095, 25.639], [0.38, 3.848, 25.643], [2.952, 6.223, 19.107], [7.38, 1.405, 25.589], [5.482, 6.47, 20.878], [3.879, 1.404, 25.584], [2.13, 4.173, 23.826], [9.129, 1.451, 23.633], [5.63, 7.949, 25.213], [9.128, 7.949, 25.213], [1.879, 0.518, 16.734], [5.027, 8.676, 13.706], [10.264, 0.587, 14.295], [4.056, 8.67, 17.337], [9.303, 1.66, 20.555], [4.712, 0.73, 12.505], [0.193, 2.48, 15.922], [6.795, 9.86, 15.043], [3.084, 9.53, 14.617], [7.122, 10.41, 22.009], [4.424, 1.193, 17.271], [9.558, 7.307, 19.77], [10.143, 6.788, 17.384], [9.006, 9.701, 20.435], [3.147, 0.11, 19.109], [2.379, 5.363, 14.272], [6.201, 1.012, 19.407], [7.441, 3.06, 18.433], [6.705, 4.918, 15.337], [2.29, 1.078, 13.316], [7.659, 1.467, 14.036], [4.755, 6.208, 13.371], [0.483, 9.999, 21.828], [7.476, 2.604, 16.138], [0.909, 8.702, 17.991], [6.126, 4.979, 11.894], [10.001, 8.592, 13.68], [2.028, 4.058, 12.169], [5.475, 9.045, 20.032], [5.471, 6.696, 18.31]]}, "run_times": ["melt and quench of 2 cells with the learned potential PET-MAD, 64 runs (174 atoms): 2,699 to 5,147 s each on 4 vCPUs (AMD EPYC, Intel Xeon).", "r²SCAN relaxation, 128 runs (174 atoms): 419 to 4,135 s each on 16 vCPUs (AMD EPYC, Intel Xeon).", "a step, with no result as it stopped with an error, 8 runs: 7 to 9 s each on 16 vCPUs (AMD EPYC, Intel Xeon)."]}